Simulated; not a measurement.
{"formula": "RbK2IBr4", "space_group": "C2/c", "property": "orbital make-up of the electronic states", "method": {"name": "r²SCAN+rVV10, with Löwdin's projections of the states", "program": "our DFT code", "known_error": "In our tests on 61 crystals, our DFT code and VASP agreed within 0.05 eV on a centre and 1 point on a share nine times in ten, but another choice of orbitals often changes a share by 10 to 60% of itself, and typically moves a centre by 0.1 eV, or by 0.3 for an early metal's d and 0.7 for a metal's p."}, "notes": ["Our DFT code projects the states on free atoms' orbitals, made orthogonal by Löwdin's method, and our own script averages over energy, so counts and shares are approximate.", "A shell's centre is the mean energy of the middle 80% of its filled states, over all its element's atoms, and its marks are the means around their 10% and 90% points. Its count includes its share of the bonds, so a formally empty shell has one too.", "Energies are from the valence-band top, and states are counted down to −17 eV. A shell may have gaps between its marks, so its centre is a mean and needn't be a level. Weight in a distant band can pull a mark far out, and the centre too.", "The shares of the highest filled and the lowest empty state are means over any states that are degenerate with them. Those within 0.3 eV can differ, since a flatter band nearby can outweigh that state.", "The rest of the states lies in shells that aren't named, such as most elements' outer s, or in no orbital, as between the atoms. Most metals' empty p shells aren't projected on, so their neighbours' counts and shares take in part of that weight.", "These states are calculated without spin–orbit coupling, which would split Br 4p, I 5p and Rb 4p.", "The remaining notes are on the crystal's structure and ground state.", "The gap of a halide in r²SCAN+rVV10 is typically 25 to 35% too narrow, by our tests."], "structure": {"cell": {"a": 12.606, "b": 14.369, "c": 9.196, "beta": 130.44}, "sites": [["Rb", "4a", 0, 0, 0], ["K", "4b", 0, 0.5, 0], ["K", "4c", 0.25, 0.25, 0], ["I", "4d", 0.25, 0.25, 0.5], ["Br", "8f", 0.0569, 0.2564, 0.5473], ["Br", "8f", 0.2414, 0.4658, -0.0059]], "relaxed_in": "r²SCAN+rVV10", "starting_structure": "a calculated one from the Alexandria database"}, "values": {"filled_shells": {"Rb 4p": {"electrons_per_atom": 6.0, "centre_eV": -9.77, "lower_mark_eV": -9.8, "upper_mark_eV": -9.7}, "K 3p": {"electrons_per_atom": 6.0, "centre_eV": -12.52, "lower_mark_eV": -12.8, "upper_mark_eV": -12.3}, "I 5p": {"electrons_per_atom": 4.8, "centre_eV": -1.67, "lower_mark_eV": -4.5, "upper_mark_eV": -0.2}, "Br 4p": {"electrons_per_atom": 5.6, "centre_eV": -1.54, "lower_mark_eV": -3.0, "upper_mark_eV": -0.8}}, "shares_within_0.3_eV_of_the_valence_band_top_percent": {"I 5p": 56, "Br 4p": 43, "the rest": 1}, "shares_within_0.3_eV_of_the_conduction_band_bottom_percent": {"I 5p": 51, "Br 4p": 38, "the rest": 11}, "shares_of_the_highest_filled_state_percent": {"I 5p": 56, "Br 4p": 43, "the rest": 1}, "shares_of_the_lowest_empty_state_percent": {"I 5p": 49, "Br 4p": 35, "the rest": 17}}, "ground_state": {"method": "r²SCAN+rVV10", "program": "our DFT code", "energy_above_hull_meV_per_atom": 100, "magnetic_order": "none"}, "notes_on_the_results": {"notes": ["The highest energy at which Rb 4p holds most of the states is −9.67 eV, and the next band begins 5.05 eV above that. The highest energy at which K 3p holds most of the states is −12.17 eV, and the next band begins 0.35 eV above that."]}, "run_times": {"this_property": ["Our DFT code, r²SCAN+rVV10 single point with density of states (16 atoms, 4×4×4 k-mesh, 392-point k-mesh for the density of states): 2.4 min on 16 vCPUs (Intel Xeon)."]}}